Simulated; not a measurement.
{"series": "Core levels after a step on amorphous InGaZnO₄ with 6.9 OH per nm²: first a precursor of Zr binds at O–H and loses NMe₂ as HNMe₂; and in this step H₂O replaces the grafted group's NMe₂ with OH, releasing HNMe₂", "what_changes": "the rest of the precursor", "about": "These values are gathered from the members' own records, and the series may have further members that aren't given here. A pair of members is compared in the methods that have both. The methods disagree on it if two put it in opposite orders, each by more than any stated margin, and it's otherwise too close to tell if one is within that margin. Signs are counted likewise. A percentage is null where the mean size is within the margin. Agreement between methods doesn't show that they're right.", "quantities": [{"quantity": "Zr 3d5/2 binding energy from the clean face's vacuum level, in eV", "methods_and_checks": ["Plane-wave PAW DFT in VASP 6.6.1, as the difference of total energies with and without a core hole, corrected on a surface for the hole's periodic images. Each functional takes the same structure, which r²SCAN+rVV10 in our DFT code relaxed, mostly from a learned potential's proposal. Each element's binding energies are tied to one measured line, so the functionals' agreement on their size shows little, and it's their changes between members that test them. The runs have a frozen core, and on our test molecules r²SCAN's 2p shifts of Al, Si, P and S were on average 6 to 7% larger than all-electron PySCF's, by up to 0.6 eV, and some metals' were off by as large a share or more. A small shift whose initial- and final-state parts nearly cancel can be off by a larger one. A member with unlike atoms of an element gives the sort that its note names. Unless the quantity names an element, that atom can be of another element from one member to the next, as the one that binds comes first. Outside metals each face has its own zero, its vacuum level, so a change of binding energy between faces includes that of their potentials, and spectra wouldn't show it as it stands. Members can differ in their site and coverage, and their own records have the known errors."], "members": [{"member": "Zr(NMe₂)₄", "note": "3d5/2 of Zr in C4H13N2OZr, bonded to O and 2 N, and to 2 O of the surface; its sort is unchecked against measurements", "r²SCAN": 185.91, "HSE06": 185.96, "PBEsol": 185.55}, {"member": "ZrCp(NMe₂)₃", "note": "3d5/2 of Zr in C7H12NOZr, bonded to O, N and 5 C, and to 2 O of the surface; its sort is unchecked against measurements", "r²SCAN": 185.98, "HSE06": 185.97, "PBEsol": 185.66}], "agreement": {"margin": 0.1, "all methods": {"on_each_member's_sign": {"agree": 2, "disagree": 0}, "on_each_pair's_order": {"agree": 0, "disagree": 0, "too_close_to_tell": 1}}, "HSE06 against r²SCAN": {"on_each_member's_sign": {"agree": 2, "disagree": 0}, "on_each_pair's_order": {"agree": 0, "disagree": 0, "too_close_to_tell": 1}, "mean_difference": 0.02, "mean_absolute_difference_as_percent_of_the_mean_size": 0.0, "mean_absolute_difference_in_changes_between_members_as_percent_of_their_mean_size": null}, "PBEsol against r²SCAN": {"on_each_member's_sign": {"agree": 2, "disagree": 0}, "on_each_pair's_order": {"agree": 0, "disagree": 0, "too_close_to_tell": 1}, "mean_difference": -0.34, "mean_absolute_difference_as_percent_of_the_mean_size": 0.2, "mean_absolute_difference_in_changes_between_members_as_percent_of_their_mean_size": null}}}, {"quantity": "N 1s binding energy from the clean face's vacuum level, in eV", "methods_and_checks": ["Plane-wave PAW DFT in VASP 6.6.1, as the difference of total energies with and without a core hole, corrected on a surface for the hole's periodic images. Each functional takes the same structure, which r²SCAN+rVV10 in our DFT code relaxed, mostly from a learned potential's proposal. Each element's binding energies are tied to one measured line, so the functionals' agreement on their size shows little, and it's their changes between members that test them. The runs have a frozen core, and on our test molecules r²SCAN's 2p shifts of Al, Si, P and S were on average 6 to 7% larger than all-electron PySCF's, by up to 0.6 eV, and some metals' were off by as large a share or more. A small shift whose initial- and final-state parts nearly cancel can be off by a larger one. A member with unlike atoms of an element gives the sort that its note names. Unless the quantity names an element, that atom can be of another element from one member to the next, as the one that binds comes first. Outside metals each face has its own zero, its vacuum level, so a change of binding energy between faces includes that of their potentials, and spectra wouldn't show it as it stands. Members can differ in their site and coverage, and their own records have the known errors."], "members": [{"member": "Zr(NMe₂)₄", "note": "1s of N in C4H13N2OZr, bonded to 2 C and Zr, and to Ga of the surface; its sort is unchecked against measurements", "r²SCAN": 403.51, "HSE06": 403.66, "PBEsol": 403.63}, {"member": "ZrCp(NMe₂)₃", "note": "1s of N in C7H12NOZr, bonded to 2 C and Zr, and to Ga of the surface; its sort is unchecked against measurements", "r²SCAN": 403.35, "HSE06": 403.47, "PBEsol": 403.48}], "agreement": {"margin": 0.1, "all methods": {"on_each_member's_sign": {"agree": 2, "disagree": 0}, "on_each_pair's_order": {"agree": 1, "disagree": 0}}, "HSE06 against r²SCAN": {"on_each_member's_sign": {"agree": 2, "disagree": 0}, "on_each_pair's_order": {"agree": 1, "disagree": 0}, "mean_difference": 0.135, "mean_absolute_difference_as_percent_of_the_mean_size": 0.0, "mean_absolute_difference_in_changes_between_members_as_percent_of_their_mean_size": 18.8}, "PBEsol against r²SCAN": {"on_each_member's_sign": {"agree": 2, "disagree": 0}, "on_each_pair's_order": {"agree": 1, "disagree": 0}, "mean_difference": 0.125, "mean_absolute_difference_as_percent_of_the_mean_size": 0.0, "mean_absolute_difference_in_changes_between_members_as_percent_of_their_mean_size": 6.2}}}, {"quantity": "O 1s binding energy from the clean face's vacuum level, in eV", "methods_and_checks": ["Plane-wave PAW DFT in VASP 6.6.1, as the difference of total energies with and without a core hole, corrected on a surface for the hole's periodic images. Each functional takes the same structure, which r²SCAN+rVV10 in our DFT code relaxed, mostly from a learned potential's proposal. Each element's binding energies are tied to one measured line, so the functionals' agreement on their size shows little, and it's their changes between members that test them. The runs have a frozen core, and on our test molecules r²SCAN's 2p shifts of Al, Si, P and S were on average 6 to 7% larger than all-electron PySCF's, by up to 0.6 eV, and some metals' were off by as large a share or more. A small shift whose initial- and final-state parts nearly cancel can be off by a larger one. A member with unlike atoms of an element gives the sort that its note names. Unless the quantity names an element, that atom can be of another element from one member to the next, as the one that binds comes first. Outside metals each face has its own zero, its vacuum level, so a change of binding energy between faces includes that of their potentials, and spectra wouldn't show it as it stands. Members can differ in their site and coverage, and their own records have the known errors."], "members": [{"member": "Zr(NMe₂)₄", "note": "1s of O in C4H13N2OZr, bonded to H and Zr; its sort is unchecked against measurements", "r²SCAN": 536.02, "HSE06": 536.03, "PBEsol": 535.99}, {"member": "ZrCp(NMe₂)₃", "note": "1s of O in C7H12NOZr, bonded to H and Zr; its sort is unchecked against measurements", "r²SCAN": 535.7, "HSE06": 535.69, "PBEsol": 535.71}], "agreement": {"margin": 0.1, "all methods": {"on_each_member's_sign": {"agree": 2, "disagree": 0}, "on_each_pair's_order": {"agree": 1, "disagree": 0}}, "HSE06 against r²SCAN": {"on_each_member's_sign": {"agree": 2, "disagree": 0}, "on_each_pair's_order": {"agree": 1, "disagree": 0}, "mean_difference": 0.0, "mean_absolute_difference_as_percent_of_the_mean_size": 0.0, "mean_absolute_difference_in_changes_between_members_as_percent_of_their_mean_size": 6.2}, "PBEsol against r²SCAN": {"on_each_member's_sign": {"agree": 2, "disagree": 0}, "on_each_pair's_order": {"agree": 1, "disagree": 0}, "mean_difference": -0.01, "mean_absolute_difference_as_percent_of_the_mean_size": 0.0, "mean_absolute_difference_in_changes_between_members_as_percent_of_their_mean_size": 12.5}}}, {"quantity": "C 1s binding energy from the clean face's vacuum level, in eV", "methods_and_checks": ["Plane-wave PAW DFT in VASP 6.6.1, as the difference of total energies with and without a core hole, corrected on a surface for the hole's periodic images. Each functional takes the same structure, which r²SCAN+rVV10 in our DFT code relaxed, mostly from a learned potential's proposal. Each element's binding energies are tied to one measured line, so the functionals' agreement on their size shows little, and it's their changes between members that test them. The runs have a frozen core, and on our test molecules r²SCAN's 2p shifts of Al, Si, P and S were on average 6 to 7% larger than all-electron PySCF's, by up to 0.6 eV, and some metals' were off by as large a share or more. A small shift whose initial- and final-state parts nearly cancel can be off by a larger one. A member with unlike atoms of an element gives the sort that its note names. Unless the quantity names an element, that atom can be of another element from one member to the next, as the one that binds comes first. Outside metals each face has its own zero, its vacuum level, so a change of binding energy between faces includes that of their potentials, and spectra wouldn't show it as it stands. Members can differ in their site and coverage, and their own records have the known errors."], "members": [{"member": "Zr(NMe₂)₄", "note": "1s of C in C4H13N2OZr, bonded to 3 H and N; its sort is unchecked against measurements", "r²SCAN": 290.58, "HSE06": 290.64, "PBEsol": 290.51}, {"member": "ZrCp(NMe₂)₃", "note": "1s of C in C7H12NOZr, bonded to 3 H and N; its sort is unchecked against measurements", "r²SCAN": 290.29, "HSE06": 290.36, "PBEsol": 290.21}], "agreement": {"margin": 0.1, "all methods": {"on_each_member's_sign": {"agree": 2, "disagree": 0}, "on_each_pair's_order": {"agree": 1, "disagree": 0}}, "HSE06 against r²SCAN": {"on_each_member's_sign": {"agree": 2, "disagree": 0}, "on_each_pair's_order": {"agree": 1, "disagree": 0}, "mean_difference": 0.065, "mean_absolute_difference_as_percent_of_the_mean_size": 0.0, "mean_absolute_difference_in_changes_between_members_as_percent_of_their_mean_size": 3.4}, "PBEsol against r²SCAN": {"on_each_member's_sign": {"agree": 2, "disagree": 0}, "on_each_pair's_order": {"agree": 1, "disagree": 0}, "mean_difference": -0.075, "mean_absolute_difference_as_percent_of_the_mean_size": 0.0, "mean_absolute_difference_in_changes_between_members_as_percent_of_their_mean_size": 3.4}}}, {"quantity": "shift from the substrate's own line, of a surface atom that the species has changed, in eV", "methods_and_checks": ["Plane-wave PAW DFT in VASP 6.6.1, as the difference of total energies with and without a core hole, corrected on a surface for the hole's periodic images. Each functional takes the same structure, which r²SCAN+rVV10 in our DFT code relaxed, mostly from a learned potential's proposal. Each element's binding energies are tied to one measured line, so the functionals' agreement on their size shows little, and it's their changes between members that test them. The runs have a frozen core, and on our test molecules r²SCAN's 2p shifts of Al, Si, P and S were on average 6 to 7% larger than all-electron PySCF's, by up to 0.6 eV, and some metals' were off by as large a share or more. A small shift whose initial- and final-state parts nearly cancel can be off by a larger one. A member with unlike atoms of an element gives the sort that its note names. Unless the quantity names an element, that atom can be of another element from one member to the next, as the one that binds comes first. Outside metals each face has its own zero, its vacuum level, so a change of binding energy between faces includes that of their potentials, and spectra wouldn't show it as it stands. Members can differ in their site and coverage, and their own records have the known errors."], "members": [{"member": "Zr(NMe₂)₄", "note": "1s of surface O bonded to Ga, and to Zr of the species; its sort is unchecked against measurements", "r²SCAN": 0.48, "HSE06": 0.5, "PBEsol": 0.46}, {"member": "ZrCp(NMe₂)₃", "note": "1s of surface O bonded to Ga and In, and to Zr of the species; its sort is unchecked against measurements", "r²SCAN": 0.23, "HSE06": 0.25, "PBEsol": 0.24}], "agreement": {"margin": 0.1, "all methods": {"on_each_member's_sign": {"agree": 2, "disagree": 0}, "on_each_pair's_order": {"agree": 1, "disagree": 0}}, "HSE06 against r²SCAN": {"on_each_member's_sign": {"agree": 2, "disagree": 0}, "on_each_pair's_order": {"agree": 1, "disagree": 0}, "mean_difference": 0.02, "mean_absolute_difference_as_percent_of_the_mean_size": 5.6, "mean_absolute_difference_in_changes_between_members_as_percent_of_their_mean_size": 0.0}, "PBEsol against r²SCAN": {"on_each_member's_sign": {"agree": 2, "disagree": 0}, "on_each_pair's_order": {"agree": 1, "disagree": 0}, "mean_difference": -0.005, "mean_absolute_difference_as_percent_of_the_mean_size": 4.2, "mean_absolute_difference_in_changes_between_members_as_percent_of_their_mean_size": 12.0}}}]}